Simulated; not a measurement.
{"formula": "Ti5H6", "space_group": "Immm", "property": "electric field gradients and quadrupole couplings", "method": {"name": "r²SCAN", "program": "dft", "known_error": "In our tests on 74 crystals, none a known magnet or with a U, 83 quadrupole couplings lay typically 10% from the measured ones, but small ones can be far off, and in four salts with nearly degenerate d orbitals Fe's Mössbauer splittings were mostly 1.6 to 3 times too large."}, "notes": ["The gradients are for atoms at rest. Vzz is the tensor's principal value of largest size. A coupling is the size of eQVzz/h, for the isotope's tabulated quadrupole moment Q (Stone, IAEA, INDC(NDS)-0833, 2021). A site's number counts its element's sites in the structure's order.", "The gradients are those of the magnetic state, whose order, uneven filling of the orbitals or slight distortion can give a site a gradient or an asymmetry that the structure's symmetry forbids. Where it makes a site's atoms differ, the largest is given. An NQR line leaves out the hyperfine field of that order, which would split it.", "Our tests had no ²H."], "caution": "Some of these results are doubtful; see the notes after them.", "values": {"sites": {"Ti1": {"Vzz_1e21_V_per_m2": 2.73, "asymmetry": 0.04, "Vzz_axis": "along c", "isotope": "49Ti", "quadrupole_coupling_size_MHz": 16.3, "highest_NQR_line_MHz": 3.5}, "Ti2": {"Vzz_1e21_V_per_m2": 1.89, "asymmetry": 0.45, "Vzz_axis": "along c", "isotope": "49Ti", "quadrupole_coupling_size_MHz": 11.3, "highest_NQR_line_MHz": 2.37}, "Ti3": {"Vzz_1e21_V_per_m2": 2.26, "asymmetry": 0.42, "Vzz_axis": "along a", "isotope": "49Ti", "quadrupole_coupling_size_MHz": 13.5, "highest_NQR_line_MHz": 2.84}, "H1": {"Vzz_1e21_V_per_m2": 0.12, "asymmetry": 0.04, "isotope": "2H", "quadrupole_coupling_size_MHz": 0.0083, "highest_NQR_line_MHz": 0.0063}, "H2": {"Vzz_1e21_V_per_m2": 0.15, "asymmetry": 0.94, "isotope": "2H", "quadrupole_coupling_size_MHz": 0.01, "highest_NQR_line_MHz": 0.01}}}, "structure": {"cell": {"a": 2.967, "b": 4.498, "c": 15.102}, "sites": [["Ti", "2a", 0, 0, 0], ["Ti", "4i", 0, 0, 0.1954], ["Ti", "4i", 0, 0, 0.4015], ["H", "4h", 0, 0.2497, 0.5], ["H", "8l", 0, 0.2444, 0.3017]], "relaxed_in": "r²SCAN", "starting_structure": "a calculated one from the Alexandria database"}, "ground_state": {"method": "r²SCAN", "program": "dft", "energy_above_hull_meV_per_atom": 11, "magnetic_order": "ferromagnetic", "kind_of_order_is_decided_in_this_method": false}, "notes_on_the_results": {"notes": ["At H1 and H2, a coarser mesh of k-points may change the gradient by up to a quarter, or by 0.04 × 10²¹ V/m² where it is small.", "Where the asymmetry is near 1, Vzz's sign and axis say little.", "The remaining notes are on the crystal's structure and ground state.", "The crystal's relaxation began in space group C2/m with 11 atoms in the primitive cell, and ended within 0.03 Å of the higher symmetry of space group Immm.", "The magnetic order is undecided, since the lowest states are too close to rank with confidence. DFT often gives a metal weak moments that the real one lacks, so this one's may not be real."]}, "run_times": {"this_property": ["r²SCAN single point with electric field gradients, 2 runs (11 atoms, spin-polarised): 39 s (1,875 k-points) and 62 s (972 k-points) on 16 vCPUs."]}}